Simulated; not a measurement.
{"formula": "RaSc2F8", "space_group": "C2", "property": "band gap", "method": {"name": "HSE06, without phonons or spin–orbit coupling, but for the values that name the coupling", "program": "dft"}, "notes": ["HSE06's band edges were sought on its k-mesh, at points where the ground state's bands lie at or near their edges, and where its own levels pointed to a narrower gap. So a place that symmetry doesn't fix is usually taken from those bands, and is only rough.", "The change that spin–orbit coupling makes to the gap is from HSE06 made self-consistent with it.", "Coordinates of k are in the reciprocal axes of the conventional cell.", "The remaining notes are on the crystal's structure and ground state.", "Nearly all the compounds of Ra from which the hull is built are copies of like elements' compounds, so a missing competing phase is likelier than usual."], "values": {"band_gap_eV": 8.9, "gap_type": "direct", "valence_top_at": "near k = (0.21, 0, 0.33)", "conduction_bottom_at": "near k = (0.21, 0, 0.33)", "least_direct_gap_eV": 8.9, "band_gap_with_spin_orbit_eV": 8.86, "least_direct_gap_with_spin_orbit_eV": 8.86}, "structure": {"cell": {"a": 14.378, "b": 4.867, "c": 4.936, "beta": 99.56}, "sites": [["Ra", "2a", 0, 0, 0], ["Sc", "4c", 0.1932, 0.6405, 0.7146], ["F", "4c", 0.0884, 0.4714, 0.8671], ["F", "4c", 0.0985, 0.8884, 0.5155], ["F", "4c", 0.2014, 0.3708, 0.4127], ["F", "4c", 0.2037, 0.9181, 0.0371]], "relaxed_in": "r²SCAN", "starting_structure": "a guess, made by putting other elements into another crystal's structure, with its cell estimated from like compounds, by learned potentials and a fit to DFT's volumes"}, "ground_state": {"method": "r²SCAN", "program": "dft", "energy_above_hull_meV_per_atom": 0, "band_gap_eV": 7.11, "band_gap_with_spin_orbit_eV": 7.09, "magnetic_order": "none"}, "notes_on_the_results": {"notes": ["The valence bands are as high at the zone-boundary point k = (0, 0, 0.5), to within 0.01 eV.", "The conduction bands are as low at a point near k = (1, 0, −0.33), to within 0.01 eV."], "on_the_method": {"known_error": "In our tests on 19 halides to which it gave over 6 eV, HSE06 was 2 eV narrower than the measured gap on average."}}, "run_times": {"this_property": ["HSE06 single point with band energies, 2 runs (11 atoms): 17 s (30 k-points, bands at 4 k-points) and 23 s (36 k-points, bands at 7 k-points) on 16 vCPUs (Intel Xeon).", "HSE06+SOC single point with band energies (11 atoms, 30 k-points, bands at 4 k-points): 4.5 min on 32 vCPUs (Intel Xeon).", "Together these used 2.6 vCPU-hours."]}}